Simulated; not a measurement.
{"formula": "Y8ZnTe4Se3", "space_group": "R-3m", "property": "relaxed structure and formation energy", "method": {"name": "r²SCAN+rVV10", "program": "dft"}, "notes": ["A learned potential took the relaxation's first steps, and DFT finished it. No distortion of lower symmetry was looked for, except any that an order of spins or orbitals brings, so the crystal may be unstable against one.", "The values with spin–orbit coupling rest on a further run, with no atom moved. All the others leave it out.", "The hull is built from a list of measured and predicted phases of these elements, in the same method. Most of those were relaxed by a learned potential and then loosely by DFT, which in a few left the potential's cell as it was.", "In our tests the cohesive energies of 22 transition metals missed by 0.4 eV per atom on average, and a compound carries its elements' errors in proportion.", "The states at the Fermi level are averaged over about 0.1 eV.", "A label such as Y1 counts that element's sites, in the structure's order.", "Our list of phases has no other structure of this formula, so none was compared."], "values": {"formation_energy_eV_per_atom": -1.626, "energy_above_hull_meV_per_atom": 14, "cohesive_energy_eV_per_atom": 5.04, "band_gap_eV": 0.0, "states_at_fermi_level_per_eV_per_atom": 0.47, "unenhanced_sommerfeld_coefficient_mJ_per_K2_per_mol_of_atoms": 1.12, "density_g_per_cm3": 5.95, "volume_Å3_per_atom": 26.56, "magnetic_order": "none", "formation_energy_with_spin_orbit_eV_per_atom": -1.622, "band_gap_with_spin_orbit_eV": 0.0, "states_at_fermi_level_with_spin_orbit_per_eV_per_atom": 0.48, "dimensions_of_bonding": 3, "is_polar": false, "nearest_neighbours_Å": {"Y–Zn": 2.8, "Y–Se": 2.86, "Y–Te": 3.08}, "neighbours": {"Y1": "3 Se at 2.86 Å and 3 Te at 3.11 Å [YSe₃Te₃ octahedron, angles 84 to 94°]", "Y2": "1 Zn at 2.80 Å, 2 Se at 2.90 Å and 3 Te (2 at 3.08 and 1 at 3.17 Å)", "Zn": "6 Y at 2.80 Å [octahedron]", "Te1": "6 Y at 3.17 Å", "Te2": "6 Y (4 at 3.08 and 2 at 3.11 Å)", "Se": "6 Y (2 at 2.86 and 4 at 2.90 Å)"}, "shortest_distances_of_other_pairs_Å": {"Y–Y": 3.87}, "lowest_mixture_of_other_formulas": [{"formula": "Y6ZnTe5", "space_group": "C2/m", "share_of_atoms": 0.45, "formation_energy_eV_per_atom": -1.411, "structure_is_from": "Alexandria"}, {"formula": "Y6ZnSe5", "space_group": "C2/m", "share_of_atoms": 0.3, "formation_energy_eV_per_atom": -1.811, "structure_is_from": "Alexandria"}, {"formula": "Y2TeSe", "space_group": "P6_3/mmc", "share_of_atoms": 0.25, "formation_energy_eV_per_atom": -1.85, "structure_is_by_analogy": true}], "energy_above_that_mixture_meV_per_atom": 14}, "structure": {"cell": {"a": 8.362, "c": 21.057}, "sites": [["Y", "6c", 0, 0, 0.2602], ["Y", "18h", 0.1613, 0.8387, 0.0733], ["Zn", "3a", 0, 0, 0], ["Te", "3b", 0, 0, 0.5], ["Te", "9d", 0.5, 0, 0.5], ["Se", "9e", 0.5, 0, 0]], "relaxed_in": "r²SCAN+rVV10", "before_relaxation": {"source": "a calculated one from the Alexandria database", "space_group": "R-3m", "cell": {"a": 8.415, "c": 21.174}, "sites": [["Y", "6c", 0, 0, 0.2604], ["Y", "18h", 0.1626, 0.8374, 0.0737], ["Zn", "3a", 0, 0, 0], ["Te", "3b", 0, 0, 0.5], ["Te", "9d", 0.5, 0, 0.5], ["Se", "9e", 0.5, 0, 0]]}}, "notes_on_the_results": {"notes": ["Through its 3 Te and 3 Se, Y1 shares edges with 12 Y, and corners with 6 Y (Y–Se/Te–Y 180°). Through its 3 Te and 2 Se, Y2 shares edges with 8 Y, and corners with 9 Y (Y–Se/Te–Y 82 to 180°). That count leaves out Zn.", "The formation energy is relative to hcp Y (ferromagnetic in r²SCAN+rVV10, unlike the real metal; the moments lower that metal by about 40 meV per Y atom), hcp Zn, trigonal Te and trigonal Se.", "No lower state came from starting with parallel spins."], "on_the_method": {"known_error": "On compounds with a large volume per atom in our tests, it missed measured formation enthalpies by 0.06 eV per atom and volumes by 1.7% on average. Its competing phases and elements may have used any of our builds. Put on one zero, their energies agreed within 0.13 meV per atom in nine of ten, but about one magnetic run in fifty ended in another state."}}, "run_times": {"relaxation_and_ground_state": ["The learned potential PET-MAD, first guess at the structure, which DFT may not use (16 atoms): 14 s on 4 vCPUs (AMD EPYC).", "r²SCAN+rVV10 single point, 2 runs (16 atoms): 16 s (108 k-points, light settings) and 31 s (3×3×3 k-mesh, spin-polarised) on 4 vCPUs (AMD EPYC).", "r²SCAN+rVV10 single point, 3 runs (16 atoms): from 9 s (108 k-points, spin-polarised, light settings) to 24 s (8×8×8 k-mesh) on 16 vCPUs (AMD EPYC), summing to 47 s.", "r²SCAN+rVV10 relaxation (16 atoms, 108 k-points, 5 steps): 18 s on 16 vCPUs (AMD EPYC).", "r²SCAN+rVV10 single point with band energies (16 atoms, 5×5×5 k-mesh, bands at 65 k-points): 18 s on 16 vCPUs (AMD EPYC).", "r²SCAN+rVV10 single point with density of states (16 atoms, 4×4×4 k-mesh, 8×8×8 k-mesh for the density of states): 9 s on 16 vCPUs (AMD EPYC).", "r²SCAN+rVV10+SOC single point with density of states (16 atoms, 4×4×4 k-mesh, 8×8×8 k-mesh for the density of states): 51 s on 16 vCPUs (AMD EPYC).", "Together these used 42 vCPU-minutes."]}}